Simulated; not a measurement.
{"formula": "Mg4AgAu2", "space_group": "R-3m", "property": "relaxed structure and formation energy", "method": {"name": "r²SCAN", "program": "our DFT code", "known_error": "On alloys and other crystals with few anions or none in our tests, it missed measured formation enthalpies by 0.05 eV per atom and volumes by 1.5% on average. Its competing phases and elements may have used any of our builds. Put on one zero, their energies agreed within 0.13 meV per atom in nine of ten, but about one magnetic run in fifty ended in another state."}, "notes": ["A learned potential took the relaxation's first steps, and DFT finished it. No distortion of lower symmetry was looked for, except any that an order of spins or orbitals brings, so the crystal may be unstable against one.", "The values with spin–orbit coupling rest on a further run, with no atom moved. All the others leave it out. In our tests on six compounds, our DFT code and VASP differed by 0.01 eV per atom on average in the coupling's effect on the formation energy.", "The hull is built from a list of measured and predicted phases of these elements, in the same method. Most of those were relaxed by a learned potential and then loosely by DFT, which in a few left the potential's cell as it was.", "In our tests the cohesive energies of 22 transition metals missed by 0.4 eV per atom on average, and a compound carries its elements' errors in proportion.", "The states at the Fermi level are averaged over about 0.1 eV.", "A label such as Mg1 counts that element's sites, in the structure's order.", "The formation energy is relative to hcp Mg, fcc Ag and fcc Au.", "Our list of phases has no other structure of this formula, so none was compared."], "structure": {"cell": {"a": 4.605, "c": 21.975}, "sites": [["Mg", "6c", 0, 0, 0.1287], ["Mg", "6c", 0, 0, 0.3814], ["Ag", "3a", 0, 0, 0], ["Au", "6c", 0, 0, 0.2527]], "relaxed_in": "r²SCAN", "before_relaxation": {"source": "a calculated one from the Alexandria database", "space_group": "R-3m", "cell": {"a": 4.672, "c": 21.945}, "sites": [["Mg", "6c", 0, 0, 0.1289], ["Mg", "6c", 0, 0, 0.3829], ["Ag", "3a", 0, 0, 0], ["Au", "6c", 0, 0, 0.2526]]}}, "values": {"formation_energy_eV_per_atom": -0.467, "energy_above_hull_meV_per_atom": 0, "cohesive_energy_eV_per_atom": 2.83, "band_gap_eV": 0.0, "states_at_fermi_level_per_eV_per_atom": 0.28, "unenhanced_sommerfeld_coefficient_mJ_per_K2_per_mol_of_atoms": 0.66, "density_g_per_cm3": 7.39, "volume_Å3_per_atom": 19.22, "magnetic_order": "none", "formation_energy_with_spin_orbit_eV_per_atom": -0.482, "band_gap_with_spin_orbit_eV": 0.0, "states_at_fermi_level_with_spin_orbit_per_eV_per_atom": 0.29, "dimensions_of_bonding": 3, "is_polar": false, "nearest_neighbours_Å": {"Mg–Au": 2.73, "Mg–Ag": 2.83}, "neighbours": {"Mg1": "4 Au (1 at 2.73 and 3 at 2.86 Å), 1 Ag at 2.83 Å and 6 Mg (3 at 3.14 and 3 at 3.19 Å)", "Mg2": "4 Au (3 at 2.75 and 1 at 2.83 Å), 3 Ag at 2.86 Å and 3 Mg at 3.19 Å", "Ag": "8 Mg (2 at 2.83 and 6 at 2.86 Å) and 6 Au at 3.19 Å", "Au": "8 Mg at 2.73 to 2.86 Å and 3 Ag at 3.19 Å"}, "lowest_mixture_of_other_formulas": [{"formula": "Mg2AgAu", "space_group": "Fm-3m", "share_of_atoms": 0.571, "formation_energy_eV_per_atom": -0.433, "structure_is_from": "the Materials Project"}, {"formula": "Mg2Au", "space_group": "Pnma", "share_of_atoms": 0.429, "formation_energy_eV_per_atom": -0.512}], "energy_above_that_mixture_meV_per_atom": 0}, "notes_on_the_results": {"notes": ["The relaxed crystal is itself among the listed phases, one from Alexandria.", "No lower state came from starting with parallel spins."]}, "run_times": {"relaxation_and_ground_state": ["The learned potential PET-MAD, first guess at the structure, which DFT may not use (7 atoms): 14 s on 4 vCPUs (AMD EPYC).", "Our DFT code, r²SCAN single point, 5 runs (7 atoms): from 7 s (64 k-points, spin-polarised) to 16 s (864 k-points) on 4 vCPUs (AMD EPYC), summing to 56 s.", "Our DFT code, r²SCAN relaxation (7 atoms, 256 k-points, 4 steps): 17 s on 4 vCPUs (AMD EPYC).", "Our DFT code, r²SCAN single point with band energies (7 atoms, 392 k-points, bands at 168 k-points): 19 s on 4 vCPUs (AMD EPYC).", "Our DFT code, r²SCAN single point with density of states (7 atoms, 196 k-points, 1,568-point k-mesh for the density of states): 11 s on 4 vCPUs (AMD EPYC).", "Our DFT code, r²SCAN+SOC single point with density of states (7 atoms, 196 k-points, 1,568-point k-mesh for the density of states): 21 s on 16 vCPUs (AMD EPYC).", "Together these used 13 vCPU-minutes."]}}